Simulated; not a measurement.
{"formula": "Ho6CoTe2", "space_group": "P-62m", "property": "vacancy", "of": {"defect": "Co vacancy", "charge": 0}, "method": {"name": "r²SCAN+rVV10 supercell, relaxed in a fixed cell", "program": "our DFT code", "known_error": "In 25 pure metals the vacancy's energy was 0.3 eV from the measured one on average and up to 1.1 eV off; no alloy or metallic compound was checked, and of magnetic compounds only two oxides, whose O vacancies were 0.3 and 0.9 eV too high."}, "notes": ["It is in a ferromagnetic supercell of 54 atoms that repeats every 11.3 Å.", "The 4f electrons of Ho are held in the core, so their moments are left out, and their number can't change beside a vacancy.", "In the compound the chemical potential of Co is at most its element's, and wherever it is lower, the vacancy costs less by as much.", "The values leave out spin–orbit coupling.", "The remaining notes are on the crystal's structure and ground state.", "Ho is calculated as trivalent, with its 4f electrons held in the core, so their moment and levels are left out. Its PAW file is pslibrary's, regenerated with an added f projector that was set by agreement with VASP.", "The ground state's values with spin–orbit coupling are our DFT code's without it, plus the changes that VASP finds in r²SCAN, since our DFT code can't add it with our PAW files that hold 4f electrons in the core.", "r²SCAN+rVV10 can give a metal moments that are too large, or that the real one lacks, and can choose the wrong order."], "caution": "The crystal's structure or ground state is in some doubt; see the notes after the results.", "structure": {"cell": {"a": 8.214, "c": 3.91}, "sites": [["Ho", "3f", 0.3986, 0, 0], ["Ho", "3g", 0.7652, 0, 0.5], ["Co", "1a", 0, 0, 0], ["Te", "2d", "1/3", "2/3", 0.5]], "relaxed_in": "r²SCAN+rVV10", "starting_structure": "a calculated one from the Materials Project"}, "values": {"formation_energy_with_its_atom_put_in_its_element_eV": 0.98, "the_same_with_no_atom_moved_eV": 1.12, "element_as": "ferromagnetic fcc Co (space group Fm-3m, lower in r²SCAN+rVV10 than its usual form)", "change_of_net_moment_without_4f_moments_muB": -1.3}, "ground_state": {"method": "r²SCAN+rVV10", "program": "our DFT code", "energy_above_hull_meV_per_atom": null, "magnetic_order_without_4f_moments": "ferromagnetic", "kind_of_order_is_decided_in_this_method": false}, "notes_on_the_results": {"notes": ["Relaxing moves the nearest atoms: 9 Ho by between 0.04 Å inwards and 0.14 Å outwards.", "A learned potential (PET-OMat) gave DFT its first guess, and found no other low minimum by pushing the atoms around this vacancy.", "The remaining notes are on the crystal's structure and ground state.", "The magnetic order is undecided, since the lowest states are too close to rank with confidence.", "Its lanthanide's own metal may have a lower magnetic order or stacking than we have counted, which could raise the energy above the hull slightly."]}, "run_times": {"this_property": ["The learned potential PET-OMat, relaxations of a supercell with a vacancy (53 atoms, 1 defect position): 42 s on 16 vCPUs (AMD EPYC).", "Our DFT code, r²SCAN+rVV10 relaxation in a fixed cell, 2 runs (3×3×3 k-mesh, spin-polarised, 4 steps): 4.5 min (54 atoms) and 6.0 min (53 atoms) on 16 vCPUs (Intel Xeon).", "Our DFT code, r²SCAN+rVV10 single point, 3 runs (spin-polarised): from 1.9 min (9 atoms, 750 k-points) to 12 min (53 atoms, 5×5×5 k-mesh) on 16 vCPUs (Intel Xeon), summing to 23 min.", "Our DFT code, r²SCAN+rVV10 single point (9 atoms, 162 k-points, spin-polarised): 88 s on 4 vCPUs (Intel Xeon).", "Together these used 9.2 vCPU-hours.", "Its runs, timed or not, include those on the perfect crystal, but not any shared ones behind its element's energy."]}}